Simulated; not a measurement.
{"formula": "Ca3MgTe4", "space_group": "Cmmm", "property": "band gap under pressure", "method": {"name": "r²SCAN+rVV10, from cells of slightly less and more volume with the shape and atoms relaxed, at 0 K", "program": "dft", "known_error": "In our tests of r²SCAN on nine mostly stiff crystals without moments, the gap's dE/d ln V was on average 1.0 eV from the measured one and its dE/dP 7 meV per GPa, though a soft crystal's error per GPa can be many times that."}, "notes": ["The slopes leave out spin–orbit coupling, which can change them.", "The remaining notes are on the crystal's structure and ground state.", "The gap in r²SCAN+rVV10 is typically 20 to 30% too narrow, by our tests.", "With spin–orbit coupling a gap in r²SCAN+rVV10 is usually too narrow, so it needn't be nearer the real one than the gap without."], "structure": {"cell": {"a": 8.832, "b": 12.506, "c": 4.417}, "sites": [["Ca", "2a", 0, 0, 0], ["Ca", "4f", 0.25, 0.25, 0.5], ["Mg", "2b", 0.5, 0, 0], ["Te", "4h", 0.2632, 0, 0.5], ["Te", "4i", 0, 0.2558, 0]], "relaxed_in": "r²SCAN+rVV10", "starting_structure": "a calculated one, made by putting other elements into a structure from the Materials Project or the Crystallography Open Database and relaxing it with the learned potential PET-OMat"}, "values": {"gap_slope_with_pressure_meV_per_GPa": null, "gap_slope_with_log_volume_eV": null, "least_direct_gap_slope_with_log_volume_eV": 2.86, "hydrostatic_bulk_modulus_GPa": 43.8}, "ground_state": {"method": "r²SCAN+rVV10", "program": "dft", "energy_above_hull_meV_per_atom": 30, "band_gap_eV": 2.0, "band_gap_with_spin_orbit_eV": 1.73, "magnetic_order": "none"}, "notes_on_the_results": {"notes": ["With 2% less and more volume (steps of 0.02 in ln V), and the shape and atoms relaxed, the pressure changes by +0.91 and −0.84 GPa, which is a bulk modulus of 43.8 GPa. Each 1% of volume changes a by 0.33%, b by 0.34% and c by 0.33%.", "The r²SCAN+rVV10 gap changes by −59 meV when squeezed and by +35 meV when stretched. Those make no single slope, as the bottom of the conduction bands moves to another k-point when stretched. The squeezed side alone gives a dE/d ln V of 2.93 eV and the stretched side 1.74, and neither counts as a result.", "The least direct gap changes by −59 meV when squeezed and by +56 meV when stretched, so its dE/d ln V is 2.86 eV and its dE/dP is −65.4 meV per GPa."]}, "run_times": {"this_property": ["r²SCAN+rVV10 relaxation in a fixed cell, 6 runs (8 atoms, 144 k-points): from 7 s (2 steps) to 10 s (3 steps) on 16 vCPUs (AMD EPYC), summing to 50 s.", "r²SCAN+rVV10 single point with band energies, 3 runs (8 atoms, bands at 31 k-points): from 9 s to 12 s (both of those: 45 k-points) on 4 vCPUs (AMD EPYC), summing to 33 s.", "Together these used 16 vCPU-minutes."]}}